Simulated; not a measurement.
{"formula": "Ca3NiCu3", "space_group": "C2/m", "property": "Bader charges", "method": {"name": "r²SCAN, with Bader's analysis of the density", "program": "our DFT code", "known_error": "In our tests on over 100 crystals, our DFT code's and VASP's mean charges of an element differed by 0.01 e in the median, and by about 0.3 e at most, in perchlorates, where our DFT code's match a calculation with all the electrons."}, "notes": ["Sites are numbered by element in the order of the structure's list, and are given only where an element's atoms differ by 0.05 e or more.", "A Bader charge is not an oxidation state: in a salt it's usually smaller, and in an alloy it also counts how the atoms share the space.", "Our own script averages the atoms' charges, and gives any maximum of the density on a bond between two like atoms of a non-metal or metalloid to those atoms.", "Electrons between the atoms, as in an electride, count as an atom's unless the density has a maximum there."], "structure": {"cell": {"a": 10.536, "b": 4.046, "c": 14.507, "beta": 107.46}, "sites": [["Ca", "4i", 0.0158, 0, 0.3872], ["Ca", "4i", 0.1109, 0, 0.9218], ["Ca", "4i", 0.2422, 0, 0.2369], ["Ni", "4i", 0.2791, 0, 0.6234], ["Cu", "4i", 0.3024, 0, 0.4638], ["Cu", "4i", 0.4094, 0, 0.9231], ["Cu", "4i", 0.46, 0, 0.7685]], "relaxed_in": "r²SCAN", "starting_structure": "a calculated one from the Alexandria database"}, "values": {"mean_charges_e": {"Ca": 1.31, "Ni": -0.88, "Cu": -1.02}, "charges_of_unlike_sites_e": {"Cu1": -0.61, "Cu2": -1.23, "Cu3": -1.21}, "mean_basin_volumes_Å3": {"Ca": 15.5, "Ni": 21.2, "Cu": 26.6}}, "ground_state": {"method": "r²SCAN", "program": "our DFT code", "energy_above_hull_meV_per_atom": 35, "magnetic_order": "none"}, "run_times": {"this_property": ["Our DFT code, r²SCAN single point with Bader charges (14 atoms, 288 k-points): 33 s on 16 vCPUs (AMD EPYC)."]}}